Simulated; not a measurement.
{"formula": "LaAlTeO6", "space_group": "P-31c", "property": "Seebeck coefficient against doping and temperature", "of": {"carriers": "holes"}, "method": {"name": "Boltzmann equation at a constant relaxation time, on r²SCAN's bands with spin–orbit coupling", "program": "The DFT code and BoltzTraP2 26.3.1", "known_error": "In our only tests with gaps over 1 eV in r²SCAN, on three oxides and TiCoSb, whose gaps reach 2.2 eV, it fell short of all 14 measured coefficients, typically by a third. Our checks add no k-points between the lines that a note describes, so a value can occasionally be off by several times what they show, above all where many bands cross near an edge, as in a supercell."}, "notes": ["Each mass is that of one parabolic band with as many holes and the same conductivity or Seebeck coefficient.", "The values without an axis are for grains of all orientations side by side.", "While one sign of carrier conducts, the coefficient depends on how the relaxation time changes with energy, and not on its length. The second set of values has scattering in proportion to the density of states, which in doped crystals missed measurements by more, nearly always falling short, and sometimes had the wrong sign.", "Doping only moves the Fermi level in the static crystal's bands, which is crude at 10²¹ per cm³. Phonon drag and polarons are left out, and whether the crystal can be so doped or so heated isn't calculated.", "The remaining notes are on the crystal's structure and ground state.", "The gap in r²SCAN is typically 20 to 30% too narrow, by our tests."], "caution": "Some of these results are doubtful; see the notes after them.", "values": {"net_doping_per_cm3": [1e+18, 1e+19, 1e+20, 1e+21], "seebeck_coefficient_microvolt_per_K": {"300 K": [778, 579, 381, 183], "600 K": [838, 640, 442, 244], "900 K": [876, 678, 479, 282]}, "seebeck_coefficient_with_scattering_by_density_of_states_microvolt_per_K": {"300 K": [757, 559, 360, 162], "600 K": [814, 615, 417, 219], "900 K": [852, 654, 456, 258]}, "seebeck_coefficient_by_axis_microvolt_per_K": {"a": {"300 K": [769, 571, 372, 173], "600 K": [824, 626, 428, 229], "900 K": [866, 668, 470, 272]}, "c": {"300 K": [795, 597, 398, 202], "600 K": [null, null, null, null], "900 K": [null, null, null, null]}}, "conductivity_over_relaxation_time_1e18_per_ohm_m_s": {"300 K": [0.0066, 0.066, 0.66, 6.2], "600 K": [0.0047, 0.047, 0.47, 4.5], "900 K": [0.0036, 0.036, 0.35, 3.4]}, "conductivity_over_relaxation_time_by_axis_1e18_per_ohm_m_s": {"a": {"300 K": [0.0067, 0.067, 0.66, 6.1], "600 K": [0.0043, 0.043, 0.43, 4.0], "900 K": [0.0031, 0.031, 0.31, 2.9]}, "c": {"300 K": [0.0065, 0.065, 0.65, 6.4], "600 K": [null, null, null, null], "900 K": [null, null, null, null]}}, "fermi_level_below_the_valence_band_top_eV": {"300 K": [-0.18, -0.12, -0.06, 0.0], "600 K": [-0.41, -0.29, -0.17, -0.05], "900 K": [-0.66, -0.48, -0.31, -0.12]}, "conductivity_mass_in_electron_masses": {"300 K": [4.3, 4.3, 4.3, 4.5], "600 K": [6.0, 6.0, 6.0, 6.3], "900 K": [7.9, 7.9, 7.9, 8.2]}, "seebeck_mass_in_electron_masses": {"300 K": [9.0, 9.0, 9.0, 8.3], "600 K": [7.2, 7.2, 7.2, 7.0], "900 K": [6.4, 6.4, 6.4, 6.3]}, "highest_power_factor_over_relaxation_time_1e10_W_per_m_K2_s": {"300 K": 21, "600 K": 27, "900 K": 27}, "doping_at_that_power_factor_per_cm3": {"300 K": 1e+21, "600 K": 1e+21, "900 K": 1e+21}, "seebeck_coefficient_at_that_power_factor_microvolt_per_K": {"300 K": 183, "600 K": 244, "900 K": 282}, "gap_of_these_bands_eV": 4.51}, "structure": {"cell": {"a": 5.069, "c": 10.484}, "sites": [["La", "2b", 0, 0, 0], ["Al", "2c", "1/3", "2/3", 0.25], ["Te", "2d", "2/3", "1/3", 0.25], ["O", "12i", 0.0018, 0.3771, 0.1478]], "relaxed_in": "r²SCAN", "starting_structure": "a calculated one from the Alexandria database"}, "ground_state": {"method": "r²SCAN", "program": "dft", "energy_above_hull_meV_per_atom": 0, "magnetic_order": "none"}, "notes_on_the_results": {"notes": ["The bands have a gap of 4.51 eV, against a gap of 4.51 eV without spin–orbit coupling. r²SCAN puts empty f bands too low and filled ones too high, so these results would be unreliable if the narrow f bands of La lay near a band edge, which this calculation doesn't tell.", "Within 0.3 eV of their top, the valence bands have maxima at a point near k = (0.17, 0.15, 0.17) (one valley), at a point near k = (0.11, 0.11, 0) (6 valleys, 0.19 eV lower), at L (3 valleys, 0.23 eV lower) and at a point near k = (0.23, −0.11, 0.22) (6 valleys, 0.26 eV lower). Here k is in the reciprocal axes of the conventional cell. Valleys with a barrier of under 15 meV between them count as one. Where two bands cross, the interpolation can make the crossing look like a valley.", "The sums count the calculated bands' states within 1.2 eV of the band edges, with BoltzTraP2's limit on the Fermi function's argument (fd._FD_XMAX) set to 60. For the second set, our script finds the mean squared velocity at each energy in bins of 0.005 meV, on up to eight randomly shifted k-meshes.", "BoltzTraP2 interpolated the bands from 273 k-points that symmetry leaves distinct, and misses further points near the edges by about 2 meV. The crystal's lattice planes lie up to 10.5 Å apart, so each k-point near a band edge was put on a line of 16 across the zone, at right angles to those planes. As a check, the sums were repeated with lines of half as many, and with a Fourier series that is smoother from one line to the next, each time with other random shifts. That changes the given tables of Seebeck coefficients and conductivities by 4% or less, with a coefficient's size taken as at least 86 μV/K and at most 500. Any that it changes by over 5%, or doesn't give, is null, as is an axis's coefficient wherever its conductivity is. So is any mass or power factor that rests on one, or itself changes by over 10%, or whose best doping isn't settled.", "The highest power factor is sought among the dopings of 10¹⁷ to 10²¹ per cm³ that give the coefficient the carriers' own sign, and leave the Fermi level within 0.5 eV of the gap. At 300, 600 and 900 K it is still rising at one of those limits."]}, "run_times": {"this_property": ["r²SCAN+SOC single point with band energies, 2 runs (18 atoms, 48 k-points): 13 s (bands at 35 k-points) and 24 s (bands at 89 k-points) on 16 vCPUs (AMD EPYC).", "r²SCAN+SOC single point with band energies (18 atoms, 48 k-points, bands at 195 k-points): 1.9 min on 16 vCPUs (Intel Xeon).", "BoltzTraP2, band interpolation and Boltzmann transport, 3 runs (18 atoms, 18 bands): from 30 s (141 irreducible k-points) to 40 s (273 irreducible k-points) on 4 vCPUs (AMD EPYC), summing to 1.8 min.", "BoltzTraP2, band interpolation and search for valleys (18 atoms, 18 bands, 84 irreducible k-points): 2 s on 4 vCPUs (AMD EPYC).", "Together these used 48 vCPU-minutes."]}}